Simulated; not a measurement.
{"formula": "Cs2KCrF6", "space_group": "Fm-3m", "property": "lattice thermal conductivity", "of": {"temperature_K": 300}, "method": {"name": "the phonons' Boltzmann equation with three-phonon, four-phonon and isotope scattering but none by spins, and wave-like tunnelling between branches, on forces from r²SCAN+U", "program": "The DFT code, phono3py 4.13 and FourPhonon 1.3, with our own scripts for the force constants", "known_error": "In our test of r²SCAN near 300 K on 7 crystals with such strongly damped phonons, it was typically a factor of 1.4 from the measured value, and mostly too low. None of those was a metal or a magnet, or held hydrogen."}, "notes": ["The conductivity is a mean over directions, for the perfect lattice as it is at 0 K, whether or not that survives to this temperature.", "The force constants were fitted to the forces in 52 randomly displaced supercells, with Born charges found by perturbation theory with PBEsol+U, on the crystal as relaxed in that, with a U of 2.8 eV on Cr.", "The forces are those of the ferromagnetic state that was calculated, at 0 K. Heat that the spins carry is left out, and so is their scattering of phonons. That scattering would lower the lattice's part, above all where the spins are disordered. In our test at 300 K, MnF₂, MnO and MnTe, and NiO and Fe₂O₃ with a U, came out at 0.7 to 1.4 times their measured conductivities, but Cr₂O₃ at 3.4 times.", "The strongest bonds set the cubic forces' share, which says little of a loosely held atom.", "The carriers' medians are weighted by the heat that each mode carries, and that of the free path needn't be the product of the other two. These medians follow whichever modes still carry the heat, so more scattering can raise them.", "Branches are counted from the lowest at each wavevector.", "The phonons' mesh has 729 wavevectors, and a listed mode's share of the heat is that of all its equivalent wavevectors together. The modes nearest Γ also stand for the longer waves that the mesh misses, so their shares, and those of the lowest frequencies, depend on the mesh. The four-phonon rates are sampled at random, so the lifetime and share of a mode that is scattered mostly that way can be far off.", "Tunnelling between branches is in the conductivity, and is left out of the shares of the heat and of the medians.", "The heat capacity and the diffusivity too are the vibrations' alone.", "Wavevectors q are in the reciprocal axes of the conventional cell.", "The remaining notes are on the crystal's structure and ground state.", "In our tests on five chlorides and bromides, the gap in r²SCAN with a U was up to 1.5 eV too narrow. We have tested no fluoride, whose gap may be several eV too narrow.", "r²SCAN+U can choose the wrong magnetic order, or give one to a crystal that really has none."], "caution": "Some of these results are doubtful; see the notes after them.", "values": {"conductivity_W_per_m_K": 1.3, "isotopically_pure_conductivity_W_per_m_K": 1.3, "conductivity_in_100_nm_grains_W_per_m_K": 1.0, "frequency_below_which_heat_is_carried_in_100_nm_grains_cm-1": {"50%": 44, "90%": 166}, "percent_of_heat_by_the_lowest_three_branches_in_100_nm_grains": 74, "lattice_thermal_diffusivity_mm2_per_s": 0.62, "isochoric_heat_capacity_MJ_per_m3_K": 2.02, "heat_carriers": {"median_free_path_nm": 14, "median_speed_km_per_s": 1.9, "median_lifetime_ps": 6.1, "percent_of_heat_capacity_that_carries_half_the_heat": 0.9}, "frequency_below_which_heat_is_carried_cm-1": {"50%": 40, "90%": 120}, "percent_of_heat_by_frequency_cm-1": {"0 to 25": 16, "25 to 50": 53, "50 to 75": 13, "75 to 100": 4, "100 to 125": 4, "125 to 150": 0, "150 to 175": 2, "175 to 200": 1, "200 to 225": 0, "225 to 250": 1, "over 250": 5}, "percent_of_heat_by_branch": {"1": 25, "2": 26, "3": 28, "4": 1, "5": 1, "6": 2, "7 to 30": 17}, "modes_that_carry_the_most_heat": [{"branch": 3, "at": "q = (1/9, 1/9, 1/9)", "equivalent_wavevectors": 8, "frequency_cm-1": 27, "speed_km_per_s": 3.6, "lifetime_ps": 17, "percent_of_heat": 9.1}, {"branch": 1, "at": "q = (1/9, 1/9, 1/9)", "equivalent_wavevectors": 8, "frequency_cm-1": 17, "speed_km_per_s": 2.3, "lifetime_ps": 25, "percent_of_heat": 5.4}, {"branch": 2, "at": "q = (1/9, 1/9, 1/9)", "equivalent_wavevectors": 8, "frequency_cm-1": 17, "speed_km_per_s": 2.3, "lifetime_ps": 25, "percent_of_heat": 5.4}, {"branch": 3, "at": "q = (2/9, 0, 0)", "equivalent_wavevectors": 6, "frequency_cm-1": 33, "speed_km_per_s": 3.6, "lifetime_ps": 14, "percent_of_heat": 5.3}, {"branch": 3, "at": "q = (1/3, 1/9, 1/9)", "equivalent_wavevectors": 24, "frequency_cm-1": 49, "speed_km_per_s": 2.8, "lifetime_ps": 6.0, "percent_of_heat": 4.1}, {"branch": 3, "at": "q = (2/9, 2/9, 0)", "equivalent_wavevectors": 12, "frequency_cm-1": 43, "speed_km_per_s": 3.1, "lifetime_ps": 7.4, "percent_of_heat": 3.5}, {"branch": 2, "at": "q = (1/3, 1/9, 1/9)", "equivalent_wavevectors": 24, "frequency_cm-1": 29, "speed_km_per_s": 2.0, "lifetime_ps": 8.8, "percent_of_heat": 3.2}, {"branch": 1, "at": "q = (1/3, 1/9, 1/9)", "equivalent_wavevectors": 24, "frequency_cm-1": 27, "speed_km_per_s": 1.9, "lifetime_ps": 9.0, "percent_of_heat": 2.9}], "heat_capacity_weighted_anharmonic_linewidth_percent_of_frequency": 6.8, "that_linewidth_without_four_phonon_scattering_percent": 1.6, "cubic_forces_at_classical_thermal_displacements_percent_of_harmonic": 22, "four_phonon_percent_of_heat_carrying_phonons_scattering": 26, "tunnelling_percent_of_conductivity": 13}, "structure": {"cell": {"a": 8.994}, "sites": [["Cs", "8c", 0.25, 0.25, 0.25], ["K", "4a", 0, 0, 0], ["Cr", "4b", 0.5, 0.5, 0.5], ["F", "24e", 0.2861, 0, 0]], "relaxed_in": "r²SCAN+U (U = 1 eV on Cr)", "starting_structure": "a measured one from the Crystallography Open Database"}, "ground_state": {"method": "r²SCAN+U", "program": "dft", "energy_above_hull_meV_per_atom": 0, "magnetic_order": "ferromagnetic", "kind_of_order_is_decided_in_this_method": false}, "notes_on_the_results": {"notes": ["The conductivity would be 59% higher without four-phonon scattering, and unchanged in the relaxation-time approximation. The rise without four-phonon scattering is more than those collisions' share suggests, partly since it rests on modes with little other scattering, which are sampled coarsely.", "Our own correction for the longest sound waves, which phono3py's mesh samples poorly, gives 13% of the conductivity.", "The grains' walls are taken to scatter every phonon. The conductivity in grains includes 0.17 W/(m K) of tunnelling, which was calculated again with the walls' scattering added to the modes' widths.", "Tunnelling isn't calculated again for the mean values without four-phonon scattering and with one isotope of each element, but is held at 0.17 W/(m K).", "By the fitted force constants, the lowest optical mode at Γ is 68 cm⁻¹, with 100% of its kinetic energy on Cs; and the lowest mode of the waves that double the cell, at L, is 54 cm⁻¹, moving the atoms mostly across the wavevector, with 85% of its kinetic energy on Cs. A mode can be low because its atoms are heavy, so these shares needn't show which atom is held most loosely.", "At 300 K its phonons are strongly damped. Heat then also shifts their frequencies, which is left out, and can change the value by a third or more.", "A separate calculation of its harmonic spectrum, by frozen waves, found no imaginary mode at its own wavevectors.", "The remaining notes are on the crystal's structure and ground state.", "The magnetic order is undecided, since the lowest states are too close to rank with confidence."]}, "run_times": {"this_property": ["Drawing of randomly displaced supercells: 1 s on 4 vCPUs (Intel Xeon).", "r²SCAN+U single point, 40 runs (spin-polarised): from 10 s (50 atoms, 4 k-points) to 19 s (50 atoms, 9 k-points) on 16 vCPUs (AMD EPYC), summing to 8.6 min.", "r²SCAN+U single point, 16 runs (spin-polarised): from 23 s to 29 s (both of those: 40 atoms, 4 k-points) on 4 vCPUs (AMD EPYC), summing to 6.9 min.", "PBEsol+U single point, 2 runs (10 atoms, spin-polarised): 6 s (4×4×4 k-mesh) and 13 s (6×6×6 k-mesh) on 4 vCPUs (AMD EPYC).", "PBEsol+U relaxation (10 atoms, 4×4×4 k-mesh, spin-polarised, 5 steps): 8 s on 4 vCPUs (AMD EPYC).", "PBEsol+U single point with band energies, 3 runs (10 atoms, 6×6×6 k-mesh, spin-polarised): from 13 s (bands at 17 k-points) to 15 s (bands at 32 k-points) on 4 vCPUs (AMD EPYC), summing to 41 s.", "PBEsol+U DFPT permittivity and Born charges with their ground state (10 atoms, 4×4×4 k-mesh, further k-points of its own for the field's response, spin-polarised): 24 s on 4 vCPUs (AMD EPYC).", "phono3py and FourPhonon, phonon Boltzmann transport with three-phonon scattering and randomly sampled four-phonon processes, after a fit of force constants to given forces (10 atoms, 729 three-phonon q-points): 50 s on 16 vCPUs (Intel Xeon).", "Together these used 3.1 vCPU-hours."]}}